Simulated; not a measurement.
{"formula": "FeTiO3", "space_group": "Cc", "property": "phonon spectrum", "method": {"name": "harmonic phonons by finite displacements in r²SCAN+U", "program": "The DFT code for the forces and phonopy 4.13 for the interpolation, with our own scripts for the force constants and sums", "known_error": "In our tests of r²SCAN on magnetic insulators, mostly with a U, the highest optical frequency at Γ, without any longitudinal shift, was typically 1% from the measured one and at worst 35% (17 crystals), and the entropy, which lacks the spins' part, up to 22% too low (4)."}, "notes": ["The force constants are from frozen waves at 6 distinct wavevectors, on a superlattice that is at least 10 Å across.", "The LO–TO splitting is from Born charges and ε∞ found by perturbation theory with PBEsol+U, on the crystal as relaxed in PBEsol+U, with a U of 3.5 eV on Fe, so the longitudinal modes and the highest frequency are less sure than the rest.", "The optical frequencies at Γ are without the shift of the longitudinal modes.", "The sums over the modes are given whether or not the crystal survives to each temperature, and leave out anharmonicity, thermal expansion and the spins' part.", "An instability between the calculated wavevectors could be missed, as could a weak one to a uniform strain.", "The Debye temperature is that of a Debye spectrum with the same mean frequency, and can lie far from the usual one, which rests on the sound waves.", "The dispersion's lines are in the reciprocal axes of the conventional cell, and run from Γ up to the wave that doubles the primitive cell. A point with * is interpolated, which is least sure for the lowest branches, and can make a real mode imaginary. At ζ = 0 the longitudinal modes have their shift for that direction.", "Wavevectors q are in the reciprocal axes of the conventional cell.", "The remaining notes are on the crystal's structure and ground state.", "The measured crystal that matches it was made under high pressure, and may be only metastable at normal pressure.", "A real form can lie above another if it is made at high pressure or temperature. DFT can also misrank two forms, as r²SCAN puts rutile above anatase, and hcp Co above bcc.", "In our tests on oxides, the gap in r²SCAN with a U missed measured ones by 0.5 eV on average, and was about as often too wide as too narrow.", "r²SCAN+U can choose the wrong magnetic order, or give one to a crystal that really has none.", "With a U, an order of the d orbitals can distort a crystal far more than it really does."], "caution": "Some of these results are doubtful; see the notes after them.", "values": {"has_imaginary_modes": false, "highest_frequency_cm-1": 759, "optical_frequencies_at_gamma_cm-1": [170, 193, 201, 206, 224, 240, 244, 256, 282, 286, 298, 322, 326, 349, 366, 368, 385, 403, 431, 434, 508, 547, 554, 565, 579, 580, 757], "highest_longitudinal_frequency_at_gamma_cm-1": 759, "frequencies_at_zone_boundary_cm-1": {"q = (1/2, 1/2, 1/2)": [124, 139, 147, 152, 168, 180, 195, 202, 221, 254, 274, 289, 301, 317, 341, 349, 355, 365, 376, 404, 428, 440, 455, 477, 514, 530, 568, 631, 730, 742], "q = (0, 0, 1/2)": [124, 124, 135, 135, 166, 166, 246, 246, 259, 259, 277, 277, 296, 296, 317, 317, 370, 370, 398, 398, 422, 422, 503, 503, 548, 548, 559, 559, 741, 741], "q = (1, 0, 1/2)": [125, 125, 139, 139, 159, 159, 229, 229, 261, 261, 292, 292, 303, 303, 336, 336, 347, 347, 380, 380, 426, 426, 467, 467, 553, 553, 621, 621, 740, 740], "q = (1, 0, 0)": [125, 136, 150, 151, 159, 189, 192, 211, 213, 265, 272, 301, 301, 319, 333, 343, 353, 357, 373, 411, 420, 437, 443, 491, 509, 531, 587, 646, 714, 736], "q = (1/2, 1/2, 0)": [126, 129, 136, 142, 163, 171, 231, 241, 253, 265, 277, 290, 298, 300, 315, 333, 354, 358, 386, 403, 421, 435, 447, 462, 545, 545, 617, 628, 725, 745]}, "dispersion_cm-1": {"(ζ, 0, 0)": {"ζ = 0": [0, 0, 0, 170, 198, 204, 206, 224, 244, 256, 260, 286, 287, 316, 322, 328, 349, 368, 385, 400, 431, 434, 480, 508, 554, 562, 569, 580, 719, 757], "ζ = 1/2*": [85, 89, 148, 153, 162, 187, 205, 211, 242, 255, 267, 271, 304, 325, 327, 334, 349, 369, 379, 387, 423, 440, 474, 477, 531, 552, 575, 618, 724, 750], "ζ = 1": [125, 136, 150, 151, 159, 189, 192, 211, 213, 265, 272, 301, 301, 319, 333, 343, 353, 357, 373, 411, 420, 437, 443, 491, 509, 531, 587, 646, 714, 736]}, "(0, ζ, 0)": {"ζ = 0": [0, 0, 0, 170, 193, 201, 214, 224, 240, 244, 260, 282, 295, 298, 326, 328, 364, 366, 384, 403, 414, 431, 496, 508, 547, 565, 578, 579, 718, 759], "ζ = 1/2*": [111, 127, 139, 159, 171, 183, 202, 240, 253, 262, 266, 280, 294, 313, 331, 350, 356, 377, 387, 398, 411, 420, 455, 465, 526, 553, 609, 637, 726, 743], "ζ = 1": [125, 136, 150, 151, 159, 189, 192, 211, 213, 265, 272, 301, 301, 319, 333, 343, 353, 357, 373, 411, 420, 437, 443, 491, 509, 531, 587, 646, 714, 736]}, "(0, 0, ζ)": {"ζ = 0": [0, 0, 0, 170, 194, 202, 206, 224, 240, 244, 256, 286, 296, 311, 322, 349, 355, 368, 385, 391, 423, 434, 461, 508, 547, 554, 577, 580, 710, 757], "ζ = 1/4*": [69, 70, 132, 167, 169, 179, 202, 236, 250, 262, 265, 284, 293, 314, 321, 333, 358, 366, 389, 394, 421, 433, 479, 510, 541, 549, 573, 573, 720, 754], "ζ = 1/2": [124, 124, 135, 135, 166, 166, 246, 246, 259, 259, 277, 277, 296, 296, 317, 317, 370, 370, 398, 398, 422, 422, 503, 503, 548, 548, 559, 559, 741, 741]}}, "density_of_states": {"bin_width_cm-1": 40, "percent_of_modes": [0, 1, 3, 10, 8, 7, 10, 10, 9, 9, 7, 6, 2, 6, 3, 4, 0, 1, 6]}, "mean_frequency_cm-1": 356, "mean_frequency_by_element_cm-1": {"Fe": 200, "Ti": 310, "O": 424}, "debye_temperature_of_the_mean_frequency_K": 683, "widest_gap_cm-1": 60, "branch_groups": [{"branches": 28, "range_cm-1": [0, 646], "kinetic_energy_percent": {"O": 58, "Fe": 21, "Ti": 21}}, {"branches": 2, "range_cm-1": [706, 759], "kinetic_energy_percent": {"O": 87, "Ti": 12}}], "zero_point_energy_meV_per_atom": 66.3, "vibrational_free_energy_meV_per_atom": {"50 K": 66, "100 K": 65, "200 K": 58, "298 K": 43, "600 K": -38, "1000 K": -202}, "vibrational_entropy_J_per_K_mol_atoms": {"50 K": 0.6, "100 K": 3.3, "200 K": 10.9, "298 K": 17.8, "600 K": 32.9, "1000 K": 45.1}, "isochoric_heat_capacity_J_per_K_mol_atoms": {"50 K": 1.8, "100 K": 6.9, "200 K": 15.1, "298 K": 19.2, "600 K": 23.2, "1000 K": 24.3}, "isochoric_specific_heat_at_298_K_J_per_g_K": 0.634, "mean_on_site_force_constant_N_per_m": {"Fe": 157, "Ti": 340, "O": 192}, "rms_displacement_along_one_axis_at_298_K_Å": {"Fe": 0.074, "Ti": 0.063, "O": 0.075}, "rms_displacement_along_one_axis_at_0_K_Å": {"Fe": 0.042, "Ti": 0.038, "O": 0.054}, "rms_displacement_by_axis_at_298_K_Å": {"Fe": {"a": 0.07, "b": 0.074, "c": 0.075}, "Ti": {"a": 0.062, "b": 0.065, "c": 0.061}, "O": {"a": 0.073, "b": 0.075, "c": 0.075}}}, "measured": ["Measured on FeTiO3 (ilmenite, R-3): heat capacity 99.5 J/(mol K) (298 K).", "Measured on FeTiO3 (ilmenite, R-3): heat capacity 19.9 J/(K·mol of atoms) (298 K).", "Measured on FeTiO3 (ilmenite, R-3): highest zone-centre phonon 681.7 cm⁻¹ (300 K, Raman spectroscopy).", "Measured on FeTiO3 (R-3): standard entropy 108.9 J/(mol K) (298.15 K, evaluated compilation).", "Measured on FeTiO3 (ilmenite, R-3): standard entropy 108.63 J/(mol K) (298 K).", "Measured on FeTiO3 (ilmenite, R-3): standard entropy 21.726 J/(K·mol of atoms) (298.15 K)."], "structure": {"cell": {"a": 8.855, "b": 5.16, "c": 5.444, "beta": 122.16}, "sites": [["Fe", "4a", 0, 0.2461, 0], ["Ti", "4a", 0.2087, 0.2448, 0.6403], ["O", "4a", 0.1236, 0.4367, 0.833], ["O", "4a", 0.2498, 0.0687, 0.3311], ["O", "4a", 0.4432, 0.3692, 0.8179]], "relaxed_in": "r²SCAN+U (U = 2.5 eV on Fe and 1.4 eV on Ti)", "starting_structure": "a measured one from the Crystallography Open Database"}, "ground_state": {"method": "r²SCAN+U", "program": "dft", "energy_above_hull_meV_per_atom": 25, "magnetic_order": "antiferromagnetic"}, "notes_on_the_results": {"notes": ["The zone's boundary is listed only where a wave doubles the cell. The softest mode there has 55% of its kinetic energy on Fe, 29% on Ti and 17% on O. Fe moves furthest.", "The forces are those of its calculated antiferromagnetic order at 0 K.", "Its d or f orbitals are ordered, and how its modes split depends on which of their states the search found.", "The remaining notes are on the crystal's structure and ground state.", "The crystal's relaxation began in space group R3c with 10 atoms in the primitive cell, and didn't keep that symmetry.", "The crystal lies 25 meV per atom above another structure of this formula, one from the Materials Project in space group P-1."]}, "run_times": {"this_property": ["r²SCAN+U single point, 138 runs (spin-polarised): from 21 s (10 atoms, 6×6×6 k-mesh) to 91 s (20 atoms, 108 k-points) on 16 vCPUs (AMD EPYC), summing to 1.9 h.", "PBEsol+U single point, 4 runs (10 atoms, spin-polarised): from 8 s (48 k-points, light settings) to 22 s (96 k-points) on 4 vCPUs (Intel Xeon), summing to 58 s.", "PBEsol+U search for the lowest filling of the orbitals, 2 runs (10 atoms, 3×3×3 k-mesh, spin-polarised, light settings): 13 to 20 s each on 4 vCPUs (Intel Xeon).", "PBEsol+U relaxation (10 atoms, 96 k-points, spin-polarised, 9 steps): 62 s on 4 vCPUs (AMD EPYC).", "PBEsol+U relaxation (10 atoms, 384 k-points, spin-polarised, 2 steps): 25 s on 16 vCPUs (AMD EPYC).", "PBEsol+U single point with band energies, 3 runs (10 atoms, 384 k-points, spin-polarised): from 30 s (bands at 75 k-points) to 83 s (bands at 262 k-points) on 4 vCPUs, summing to 2.8 min.", "PBEsol+U DFPT permittivity and Born charges with their ground state (10 atoms, 144 k-points, 384-point k-mesh for the field's response in a reduced basis, 768-point k-mesh for the sum of the electric susceptibility, spin-polarised): 3.9 min on 16 vCPUs (Intel Xeon).", "phonopy, phonon spectrum and thermal properties from given force constants (10 atoms): 3 s on 4 vCPUs (AMD EPYC).", "phonopy, phonon density of states from given force constants (10 atoms): 3 s on 4 vCPUs (AMD EPYC).", "phonopy, phonon dispersion from given force constants (10 atoms): 1 s on 4 vCPUs (AMD EPYC).", "Together these used 31 vCPU-hours."]}}